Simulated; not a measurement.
{"formula": "Cr1.5Fe1.5C", "space_group": "Pnma", "property": "random alloy", "of": {"alloy": "(Cr1-xFex)3C", "x": 0.5}, "method": {"name": "r²SCAN on a special quasirandom cell of 64 atoms, at 0 K and without the entropy of mixing", "program": "The DFT code, and icet 4.0 for the arrangement", "known_error": "We have no test on such alloys, and in our tests on eight alloys of two metals, the mixing energy missed the measured or fitted one by 17 meV per atom on average, and by 48 in Cu–Au."}, "notes": ["In our tests on metals, r²SCAN made strong magnets' moments 14% too large on average, and gave moments to many that have no magnetic order, which can also shift a mixing energy.", "Cr is spread evenly over 2 kinds of site, though real atoms may prefer one.", "r²SCAN puts the magnetic metals Cr, Fe and Co too low in energy beside many of their compounds, so one that has been made can seem unstable, most of all where that element is among its competing phases. In our tests, the formation energies of CoSb, Co₂P, Zr₂Co, HfCo₂, FeGe, FeSi and Cr₃Si lay about 0.1 to 0.2 eV per atom above measured ones, but those of Pt's alloys with Cr or Fe (CrPt₃, FePt, FePt₃ and Fe₃Pt) lay about as far below."], "values": {"mixing_energy_meV_per_atom": 37.1, "interaction_parameter_eV_per_shared_site": 0.198, "formation_energy_eV_per_atom": 0.171, "net_spin_moment_μB_per_atom": 0.77, "mean_sizes_of_spin_moments_in_atomic_spheres_μB": {"Cr": 0.89, "Fe": 2.3}, "density_g_per_cm3": 7.43, "volume_Å3_per_atom": 9.71, "volume_above_vegards_law_percent": 0.3}, "structure": {"cell": {"a": 5.18, "b": 6.627, "c": 4.527}, "sites": [[{"Cr": 0.5, "Fe": 0.5}, "4c", 0.0316, 0.25, 0.1551], [{"Cr": 0.5, "Fe": 0.5}, "8d", 0.1778, 0.0606, 0.6591], ["C", "4c", 0.3755, 0.25, 0.9357]], "relaxed_in": "r²SCAN", "starting_structure": "one between the relaxed Cr3C and Fe3C, both begun in the structure of Cr3C, which is a calculated one from the Materials Project"}, "ground_state": {"method": "r²SCAN", "program": "dft", "energy_above_hull_meV_per_atom": 173}, "notes_on_the_results": {"notes": ["Among measured and predicted phases the hull is of Cr3C2 (Pnma) and Fe, and lies 136 meV per atom below the end members in this structure, from which the mixing energy is taken.", "The mixing energy takes the end members on the cell's own k-points, and would be 37.3 meV per atom with them on their usual meshes. In our tests on small cells of metals, the k-points left errors of up to 4 meV per atom in the mixing energy.", "The cell's spins were started in the ferromagnetic order that was found for Fe3C, but any on Cr as they lie in Cr3C. No other start was tried, so a lower state may exist, and a real alloy's spins may be disordered. The mixing energy is taken from each end member's own lowest state, which for Cr3C is ferrimagnetic.", "Of its spins, 14 of the 23 on Cr ended against the net moment, and 3 of the 23 on Cr had turned over.", "The structure is the supercell's average, in Cr3C's symmetry, and the atoms lie up to 0.14 Å from its sites. A learned potential took the relaxation's first steps, and DFT finished it.", "The formation energy is relative to antiferromagnetic bcc Cr, ferromagnetic bcc Fe and graphite."]}, "run_times": {"this_property": ["r²SCAN single point, 2 runs (16 atoms, 72 k-points, spin-polarised): 33 to 71 s each on 4 vCPUs.", "r²SCAN single point, 55 runs (16 atoms, spin-polarised, light settings): from 38 s to 11 min (both of those: 300 k-points) on 16 vCPUs, summing to 3.5 h.", "r²SCAN single point, 2 runs (16 atoms, 300 k-points, spin-polarised, light settings): 4.7 to 5.2 min each on 32 vCPUs (AMD EPYC).", "r²SCAN relaxation (16 atoms, 240 k-points, 7 steps): 60 s on 4 vCPUs (Intel Xeon Platinum 8375C).", "r²SCAN relaxation, 3 runs (16 atoms, 240 k-points): from 11 s (7 steps) to 36 s (spin-polarised, 10 steps) on 16 vCPUs (AMD EPYC), summing to 79 s.", "r²SCAN single point, 2 runs (16 atoms): 13 s (300 k-points, light settings) and 27 s (560 k-points) on 4 vCPUs (AMD EPYC).", "r²SCAN single point, 12 runs (16 atoms, spin-polarised): from 7 s (280 k-points, light settings) to 41 s (300 k-points, light settings) on 16 vCPUs, summing to 4.4 min.", "r²SCAN relaxation, 2 runs (16 atoms, 240 k-points, spin-polarised): 5.5 min (8 steps) and 5.7 min (7 steps) on 16 vCPUs (AMD EPYC).", "r²SCAN single point with band energies (16 atoms, 560 k-points, bands at 250 k-points, spin-polarised): 29 s on 16 vCPUs (AMD EPYC).", "The learned potential PET-OMat, first guess at the structure, which DFT may not use (16 atoms): 8 s on 4 vCPUs (AMD EPYC).", "r²SCAN single point, 2 runs (16 atoms): 13 s (280 k-points, light settings) and 16 s (72 k-points, spin-polarised) on 4 vCPUs (AMD EPYC).", "r²SCAN single point, 21 runs (spin-polarised): from 10 s (16 atoms, 280 k-points, light settings) to 16 min (64 atoms, 192 k-points) on 16 vCPUs, summing to 22 min.", "r²SCAN relaxation, 7 runs (spin-polarised): from 19 s (16 atoms, 240 k-points, 2 steps) to 14 min (64 atoms, 4×4×4 k-mesh, 7 steps) on 16 vCPUs (AMD EPYC), summing to 17 min.", "r²SCAN single point with band energies (16 atoms, 560 k-points, bands at 250 k-points, spin-polarised): 38 s on 16 vCPUs (AMD EPYC).", "The learned potential PET-OMat, relaxations of the shaken end members, with the choice of their supercell (64 atoms): 30 s on 4 vCPUs (AMD EPYC).", "icet and the learned potential PET-OMat, search for a special quasirandom structure, and its relaxation to start DFT from (64 atoms): 42 s on 4 vCPUs (AMD EPYC).", "r²SCAN relaxation, unconverged (64 atoms, 4×4×4 k-mesh, spin-polarised, 6 steps): 20 min on 16 vCPUs (AMD EPYC).", "Together these used 82 vCPU-hours.", "Its runs, timed or not, include those on its pure end members."]}}